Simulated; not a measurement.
{"formula": "YRh2Si2", "space_group": "I4/mmm", "property": "Bader charges", "method": {"name": "r²SCAN, with Bader's analysis of the density", "program": "our DFT code", "known_error": "In our tests on over 100 crystals, our DFT code's and VASP's mean charges of an element differed by 0.01 e in the median, and by about 0.3 e at most, in perchlorates, where our DFT code's match a calculation with all the electrons."}, "notes": ["A Bader charge is not an oxidation state: in a salt it's usually smaller, and in an alloy it also counts how the atoms share the space.", "Our own script averages the atoms' charges, and gives any maximum of the density on a bond between two like atoms of a non-metal or metalloid to those atoms.", "Electrons between the atoms, as in an electride, count as an atom's unless the density has a maximum there."], "values": {"mean_charges_e": {"Y": 1.77, "Rh": -1.09, "Si": 0.2}, "mean_basin_volumes_Å3": {"Y": 14.6, "Rh": 19.0, "Si": 14.3}}, "structure": {"cell": {"a": 4.041, "c": 9.949}, "sites": [["Y", "2a", 0, 0, 0], ["Rh", "4d", 0, 0.5, 0.25], ["Si", "4e", 0, 0, 0.3773]], "relaxed_in": "r²SCAN", "starting_structure": "a calculated one from the Materials Project"}, "ground_state": {"method": "r²SCAN", "program": "our DFT code", "energy_above_hull_meV_per_atom": 0, "magnetic_order": "none"}, "run_times": {"this_property": ["Our DFT code, r²SCAN single point with Bader charges (5 atoms, 1,125 k-points): 8 s on 4 vCPUs (AMD EPYC)."]}}